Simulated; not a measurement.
{"formula": "BaGeTeO6", "space_group": "P312", "property": "relaxed structure and formation energy", "method": {"name": "r²SCAN", "program": "dft", "known_error": "On oxides and halides in our tests, it missed measured formation enthalpies by 0.07 eV per atom and volumes by 1% on average. Its competing phases and elements may have used any of our builds. Put on one zero, their energies agreed within 0.13 meV per atom in nine of ten, but about one magnetic run in fifty ended in another state."}, "notes": ["A learned potential took the relaxation's first steps, and DFT finished it. No distortion of lower symmetry was looked for, except any that an order of spins or orbitals brings, so the crystal may be unstable against one.", "The values with spin–orbit coupling rest on a further run, with no atom moved. All the others leave it out.", "The hull is built from a list of measured and predicted phases of these elements, in the same method. Most of those were relaxed by a learned potential and then loosely by DFT, which in a few left the potential's cell as it was.", "The gap in r²SCAN is typically 20 to 30% too narrow, by our tests."], "values": {"formation_energy_eV_per_atom": -1.96, "energy_above_hull_meV_per_atom": 0, "cohesive_energy_eV_per_atom": 4.76, "band_gap_eV": 3.93, "gap_is_direct": false, "least_direct_gap_eV": 4.09, "density_g_per_cm3": 5.44, "volume_Å3_per_atom": 14.69, "magnetic_order": "none", "formation_energy_with_spin_orbit_eV_per_atom": -1.952, "band_gap_with_spin_orbit_eV": 3.93, "least_direct_gap_with_spin_orbit_eV": 4.07, "dimensions_of_bonding": 3, "is_polar": false, "nearest_neighbours_Å": {"Ge–O": 1.91, "Te–O": 1.93, "Ba–O": 2.7}, "neighbours": {"Ba": "6 O at 2.70 Å [BaO₆ octahedron, angles 79 to 102°; 6 more O at 3.63 Å]", "Ge": "6 O at 1.91 Å [GeO₆ octahedron, angles 80 to 100°]", "Te": "6 O at 1.93 Å [TeO₆ octahedron, angles 79 to 100°]", "O": "1 Ge at 1.91 Å, 1 Te at 1.93 Å (Ge–O–Te 100°) and 1 Ba at 2.70 Å"}, "lowest_mixture_of_other_formulas": [{"formula": "BaTeO4", "space_group": "Pbcn", "share_of_atoms": 0.667, "formation_energy_eV_per_atom": -1.948, "structure_is_from": "the Materials Project"}, {"formula": "GeO2", "space_group": "P4_2/mnm", "share_of_atoms": 0.333, "formation_energy_eV_per_atom": -1.818, "structure_is_from": "the Materials Project"}], "energy_above_that_mixture_meV_per_atom": -55}, "structure": {"cell": {"a": 5.11, "c": 5.848}, "sites": [["Ba", "1a", 0, 0, 0], ["Ge", "1d", "1/3", "2/3", 0.5], ["Te", "1f", "2/3", "1/3", 0.5], ["O", "6l", 0.0039, 0.3885, 0.6856]], "relaxed_in": "r²SCAN", "before_relaxation": {"source": "a calculated one, made by putting other elements into a structure from the Materials Project or the Crystallography Open Database and relaxing it with the learned potential PET-OMat", "space_group": "P312", "cell": {"a": 5.195, "c": 5.892}, "sites": [["Ba", "1a", 0, 0, 0], ["Ge", "1d", "1/3", "2/3", 0.5], ["Te", "1f", "2/3", "1/3", 0.5], ["O", "6l", 0.0033, 0.3904, 0.688]]}}, "notes_on_the_results": {"notes": ["Through its 6 O, Ba shares corners with 6 Ge and 6 Te. Through its 6 O, Ge shares edges with 3 Te, and corners with 6 Ba. Through its 6 O, Te shares edges with 3 Ge, and corners with 6 Ba.", "The formation energy is relative to bcc Ba, diamond Ge, trigonal Te and O₂ molecules.", "Another structure of this formula, one from OQMD in space group P-6c2, lies 3 meV per atom below the crystal, which counts as a tie, and has nearly the same volume.", "No moments survive from a start with parallel spins.", "The band gap is indirect, from a point near k = (0.21, 0.04, 0.05) to Γ. The least direct gap lies at Γ. Here k is in the reciprocal axes of the conventional cell."]}, "run_times": {"relaxation_and_ground_state": ["The learned potential PET-MAD, first guess at the structure, which DFT may not use (9 atoms): 10 s on 4 vCPUs (Intel Xeon).", "r²SCAN single point, 3 runs (9 atoms): from 8 s (4×4×4 k-mesh) to 17 s (448 k-points) on 4 vCPUs (AMD EPYC), summing to 36 s.", "r²SCAN relaxation (9 atoms, 81 k-points, 7 steps): 14 s on 4 vCPUs (AMD EPYC).", "r²SCAN single point with band energies, 2 runs (9 atoms, 81 k-points): 11 s (bands at 15 k-points) and 18 s (bands at 66 k-points) on 4 vCPUs (AMD EPYC).", "r²SCAN+SOC single point with band energies (9 atoms, 4×4×4 k-mesh, bands at 11 k-points): 19 s on 4 vCPUs (AMD EPYC).", "Together these used 7.2 vCPU-minutes."]}}